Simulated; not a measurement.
{"molecule": "BH2(NMe3)", "what": "How dihydrido(trimethylamine)boron ionises, takes up an electron and breaks into ions, in the gas", "formula": "C3H11BN", "ligands": {"NMe3": "trimethylamine"}, "about": "Each species is calculated as one molecule in vacuum, in its lowest form found. Molecules are chosen to fill series, and some have never been made.", "series": ["The ions of MH2(NMe3), in the gas", "The ions of B(NMe3)X2, in the gas", "The ions of BH2L (L neutral), in the gas", "The ions of BHₙ(NMe3), in the gas", "Ions by the loss of H from MH2(NMe3), in the gas", "Ions by the loss of X from B(NMe3)X2, in the gas", "Ions by the loss of H from BH2L (L neutral), in the gas", "Ions by the loss of H from BHₙ(NMe3), in the gas", "Ions by the loss of NMe3 from MH2(NMe3), in the gas", "Ions by the loss of NMe3 from B(NMe3)X2, in the gas", "Ions by the loss of L from BH2L (L neutral), in the gas", "Ions by the loss of NMe3 from BHₙ(NMe3), in the gas"], "method": {"program": "PySCF 2.15.1, with density fitting. Our own code converges most of its orbitals, by direct minimisation, moves the atoms, and does some of its sums in a faster order.", "structures": "Relaxed in ωB97X-D3(BJ) and def2-TZVP (def2-SVP on C and H past 12 atoms), with core potentials beyond Kr, and with diffuse s and p functions for an anion. Differences of its forces gave the harmonic vibrations. Hirshfeld's charges and spins rest on spherical, spin-restricted Hartree–Fock atoms in their ground configurations, with fractional fillings.", "search": "A neutral's shapes, conformers and spins were searched with the learned potential OrbMol-v2, and then with DFT. Each ion was relaxed in its likely spins, first in def2-SVP, from the neutral's structure, from forms that the potential proposed and, with up to 8 atoms, from stretched and bent ones. It's the lowest form that any start reached, even if its bonds changed. Other isomers weren't searched for, and may lie lower.", "energies": "Differences of single points on those structures, with all electrons and scalar relativity (X2C), in x2c-TZVPPall with diffuse s, p and d functions (on H, x2c-TZVPall with a diffuse s). Each electronic state is the lowest found in ωB97X-D3(BJ), and the other methods start from it. Open shells are unrestricted, and so is a singlet where that was found to lower it. The main method is ωB97M-V, whose VV10 term is added after convergence, and B2GP-PLYP is a double hybrid. Each species has the spin that is lowest in ωB97M-V, unless all three other functionals put another lower. PBE0, and r²SCAN more so, tend to spread a hole or an extra electron too widely, which makes such ions too stable. An anion counts only if it holds its electron, in ωB97M-V and at its own structure, since the energy of one that doesn't depends on the basis.", "CCSD(T)": "On BHandHLYP's determinant of the same state, in x2c-QZVPPall with diffuse s to f functions (on H, x2c-TZVPPall with diffuse s and p). The empty orbitals are cut to the natural ones with fillings over about 10⁻⁴, and MP2 adds the rest. The valence is correlated, with the outer core of groups 1 to 12 and the filled d shell of groups 13 and 14. It isn't extrapolated to a complete basis.", "shared_terms": "Every method's value includes the same spin–orbit shift, from two-component X2C with Boettger's screening, in a split-valence basis, with 30% exact and 70% non-collinear Slater exchange, whose spin part is scaled where a transition metal's spin would otherwise change. In tests that scaling itself lowered a state by up to 0.14 eV (2% of an ionisation energy), and which states had it isn't recorded. The shift can also miss much of a degenerate level's lowering, which matters most in small radicals of heavy metals. Adiabatic values and thresholds are for 0 K, with the same unscaled zero-point energies. Vertical ones have none. An affinity is positive where the anion lies below the neutral.", "neutrals_whose_search_was_refined_in_PBE0-D3(BJ)_in_dft": ["BH2", "NMe3"]}, "checks_against_measurements": ["On 58 measured vertical ionisation energies of main-group molecules (all closed-shell, and mostly halides, hydrides and organics), ωB97M-V is off by a mean of 0.14 eV (1.3%), which passes the limit of 3% that was set beforehand, as do its trends. It had no case like this one, so this counts as unchecked.", "On 34 measured adiabatic ionisation energies of main-group molecules (mostly small hydrides, halides and alkyls, and none of Ga, In, Sn or Zn), ωB97M-V is off by a mean of 0.16 eV (1.6%), which passes the limit of 3% that was set beforehand, as do its trends. It had no case like this one, so this counts as unchecked.", "On 16 measured thresholds of dissociative ionisation (of halomethanes, three hydrides and three carbonyls), ωB97M-V is off by a mean of 0.25 eV (2.1%), which passes the limit of 3% that was set beforehand, as do its trends. It had no case like this one, so this counts as unchecked.", "Vertical affinities and the other thresholds have no check of their own."], "check_of_the_search": "120 of these molecules, of up to 25 atoms, were drawn at random and calculated again from other starts, with twice the search. Of 63 main-group ones, 59 kept their ionisation energies and adiabatic affinity within 0.05 eV (about 0.5% of an ionisation energy), and in 1 a value changed by over 0.2 eV or only one search found the ion. Of 57 with a transition metal, 54 kept their ionisation energies and adiabatic affinity within 0.05 eV (about 0.5% of an ionisation energy), and in none a value changed by over 0.2 eV or only one search found the ion.", "check_in_a_second_code": "Psi4 1.11 repeated ωB97M-V's single points for 56 small molecules drawn at random, from its own first guess and with no search for the electronic state. Of 99 adiabatic ionisation energies and affinities, 88 agree within 0.02 eV (about 0.2% of an ionisation energy, or 1% of an affinity), and 9 differ by over 0.1 eV. In 8 of those Psi4's total energies are the higher, as they would be if it stopped in a higher state. The median difference is 0.3 meV. ", "doubts": ["Some of these results are doubtful; see the notes after them."], "ionisation": {"vertical_ionisation_energy": {"eV": {"ωB97M-V": 5.61, "PBE0-D3(BJ)": 5.81, "r²SCAN-D4": 5.93, "B2GP-PLYP-D3(BJ)": 5.62, "CCSD(T)": 5.69}, "agreement": "They agree on its sign, and span 0.32 eV (6% of ωB97M-V's).", "of_which_eV": {"spin–orbit": 0.0}}, "adiabatic_ionisation_energy": {"eV": {"ωB97M-V": 5.05, "PBE0-D3(BJ)": 5.25, "r²SCAN-D4": 5.36, "B2GP-PLYP-D3(BJ)": 5.05, "CCSD(T)": 5.13}, "agreement": "They agree on its sign, and span 0.31 eV (6% of ωB97M-V's).", "of_which_eV": {"zero-point": 0.05, "spin–orbit": 0.0}}, "the_ion's_relaxation_from_the_neutral's_structure_in_ωB97M-V_eV": -0.61, "the_orbital_that_is_emptied_in_ωB97M-V": {"percent_on": {"B 2p": 84, "B 2s": 6, "beyond the free atoms' filled and partly filled shells": 5}, "rms_radius_Å": 1.6, "without_that_electron_it_is_a": "singlet"}}, "attachment": {"notes": ["At the neutral's structure, BH2(NMe3)⁻ isn't bound in these calculations, so no vertical affinity is given.", "No form of BH2(NMe3)⁻ was found that holds its electron and lies less than 1 eV above BH2(NMe3), in ωB97X-D3(BJ) and without zero-point energy.", "With its dipole of 5.3 D in ωB97M-V, the neutral may hold an electron very weakly at its own structure, farther out than these bases reach."]}, "breaking": {"a_threshold_is": "The least energy that an electron has to bring, for two parts at rest in their lowest forms. An ion can appear later than that, since no barrier or rate of breaking is calculated, and attachment happens only at the molecule's resonances, which aren't calculated either. A negative threshold means that the step gives out energy. To break a bond into neutrals or an ion pair, an electron usually has to excite the molecule first, which can take several eV more than the energy given. Only the breaks that are listed were calculated, and another, such as one within a ligand or the loss of H2 or HX, may need less.", "breaks": [{"parts": [{"species": "BH(NMe3)", "name": "hydrido(trimethylamine)boron", "spins": {"BH(NMe3)": "singlet", "BH(NMe3)⁺": "doublet"}, "in_ωB97M-V_eV": {"adiabatic ionisation energy": 5.71}, "notes": ["No form of BH(NMe3)⁻ was found that holds its electron and lies less than 1 eV above BH(NMe3), in ωB97X-D3(BJ) and without zero-point energy."]}, {"species": "H", "name": "hydrogen atom", "spins": {"H": "doublet", "H⁺": "singlet", "H⁻": "singlet"}, "in_ωB97M-V_eV": {"adiabatic ionisation energy": 13.45, "adiabatic electron affinity": 0.76}}], "thresholds": [{"bond dissociation energy at 0 K": "BH2(NMe3) → BH(NMe3) + H", "eV": {"ωB97M-V": 4.06, "PBE0-D3(BJ)": 4.27, "r²SCAN-D4": 4.4, "B2GP-PLYP-D3(BJ)": 4.15, "CCSD(T)": 4.06}, "agreement": "They agree on its sign, and span 0.34 eV (8% of ωB97M-V's).", "of_which_eV": {"zero-point": -0.3, "spin–orbit": 0.0}}, {"dissociative ionisation": "e⁻ + BH2(NMe3) → BH(NMe3)⁺ + H + 2 e⁻", "eV": {"ωB97M-V": 9.77, "PBE0-D3(BJ)": 9.72, "r²SCAN-D4": 9.79, "B2GP-PLYP-D3(BJ)": 9.63, "CCSD(T)": 9.8}, "agreement": "They agree on its sign, and span 0.17 eV (2% of ωB97M-V's).", "of_which_eV": {"zero-point": -0.27, "spin–orbit": 0.0}, "dissociation_energy_of_BH2(NMe3)⁺_into_these_in_ωB97M-V_eV": 4.72}, {"dissociative ionisation": "e⁻ + BH2(NMe3) → BH(NMe3) + H⁺ + 2 e⁻", "eV": {"ωB97M-V": 17.51, "PBE0-D3(BJ)": 17.9, "r²SCAN-D4": 18.01, "B2GP-PLYP-D3(BJ)": 17.73, "CCSD(T)": 17.66}, "agreement": "They agree on its sign, and span 0.50 eV (3% of ωB97M-V's).", "of_which_eV": {"zero-point": -0.3, "spin–orbit": 0.0}, "dissociation_energy_of_BH2(NMe3)⁺_into_these_in_ωB97M-V_eV": 12.47}, {"dissociative attachment": "e⁻ + BH2(NMe3) → BH(NMe3) + H⁻", "eV": {"ωB97M-V": 3.3, "PBE0-D3(BJ)": 3.68, "r²SCAN-D4": 3.72, "B2GP-PLYP-D3(BJ)": 3.64, "CCSD(T)": 3.34}, "agreement": "They agree on its sign, and span 0.42 eV (13% of ωB97M-V's).", "of_which_eV": {"zero-point": -0.3, "spin–orbit": 0.0}}, {"ion pair": "e⁻ + BH2(NMe3) → BH(NMe3)⁺ + H⁻ + e⁻", "eV": {"ωB97M-V": 9.01, "PBE0-D3(BJ)": 9.14, "r²SCAN-D4": 9.11, "B2GP-PLYP-D3(BJ)": 9.12, "CCSD(T)": 9.07}, "agreement": "They agree on its sign, and span 0.13 eV (1% of ωB97M-V's).", "of_which_eV": {"zero-point": -0.27, "spin–orbit": 0.0}}]}, {"parts": [{"species": "BH2", "name": "boron dihydride", "spins": {"BH2": "doublet", "BH2⁺": "singlet", "BH2⁻": "triplet"}, "in_ωB97M-V_eV": {"adiabatic ionisation energy": 8.16, "adiabatic electron affinity": 0.27}}, {"species": "NMe3", "name": "trimethylamine", "spins": {"NMe3": "singlet", "NMe3⁺": "doublet"}, "in_ωB97M-V_eV": {"adiabatic ionisation energy": 7.72}, "notes": ["No form of NMe3⁻ was found that holds its electron and lies less than 1 eV above NMe3, in ωB97X-D3(BJ) and without zero-point energy."]}], "thresholds": [{"bond dissociation energy at 0 K": "BH2(NMe3) → BH2 + NMe3", "eV": {"ωB97M-V": 1.66, "PBE0-D3(BJ)": 1.74, "r²SCAN-D4": 1.75, "B2GP-PLYP-D3(BJ)": 1.62, "CCSD(T)": 1.72}, "agreement": "They agree on its sign, and span 0.13 eV (8% of ωB97M-V's).", "of_which_eV": {"zero-point": -0.24, "spin–orbit": 0.0}}, {"dissociative ionisation": "e⁻ + BH2(NMe3) → BH2⁺ + NMe3 + 2 e⁻", "eV": {"ωB97M-V": 9.81, "PBE0-D3(BJ)": 10.17, "r²SCAN-D4": 10.29, "B2GP-PLYP-D3(BJ)": 9.83, "CCSD(T)": 9.93}, "agreement": "They agree on its sign, and span 0.48 eV (5% of ωB97M-V's).", "of_which_eV": {"zero-point": -0.16, "spin–orbit": 0.0}, "dissociation_energy_of_BH2(NMe3)⁺_into_these_in_ωB97M-V_eV": 4.77}, {"dissociative ionisation": "e⁻ + BH2(NMe3) → BH2 + NMe3⁺ + 2 e⁻", "eV": {"ωB97M-V": 9.38, "PBE0-D3(BJ)": 9.31, "r²SCAN-D4": 9.21, "B2GP-PLYP-D3(BJ)": 9.32, "CCSD(T)": 9.54}, "agreement": "They agree on its sign, and span 0.33 eV (4% of ωB97M-V's).", "of_which_eV": {"zero-point": -0.29, "spin–orbit": 0.0}, "dissociation_energy_of_BH2(NMe3)⁺_into_these_in_ωB97M-V_eV": 4.33}, {"dissociative attachment": "e⁻ + BH2(NMe3) → BH2⁻ + NMe3", "eV": {"ωB97M-V": 1.39, "PBE0-D3(BJ)": 1.34, "r²SCAN-D4": 1.26, "B2GP-PLYP-D3(BJ)": 1.47, "CCSD(T)": 1.46}, "agreement": "They agree on its sign, and span 0.21 eV (15% of ωB97M-V's).", "of_which_eV": {"zero-point": -0.26, "spin–orbit": 0.0}}, {"ion pair": "e⁻ + BH2(NMe3) → BH2⁻ + NMe3⁺ + e⁻", "eV": {"ωB97M-V": 9.11, "PBE0-D3(BJ)": 8.9, "r²SCAN-D4": 8.72, "B2GP-PLYP-D3(BJ)": 9.17, "CCSD(T)": 9.28}, "agreement": "They agree on its sign, and span 0.56 eV (6% of ωB97M-V's).", "of_which_eV": {"zero-point": -0.31, "spin–orbit": 0.0}}]}], "notes": ["In ωB97M-V the lowest dissociative ionisation here is e⁻ + BH2(NMe3) → BH2 + NMe3⁺ + 2 e⁻, at 9.38 eV. It's the lowest in the other methods too.", "In ωB97M-V the lowest dissociative attachment here is e⁻ + BH2(NMe3) → BH2⁻ + NMe3, at 1.39 eV. It's the lowest in the other methods too."]}, "structures": [{"species": "BH2(NMe3)", "spin": "doublet", "⟨S²⟩_in_ωB97M-V": 0.75, "starts_relaxed": {"by the learned potential": 40, "by DFT": 1}, "in_ωB97X-D3(BJ)": {"parts": [{"part": "B", "count": 1, "Hirshfeld_charge_e": -0.17, "Hirshfeld_spin": 0.72}, {"part": "H", "count": 2, "distances_Å": {"B–H": 1.206}, "Hirshfeld_charge_e": -0.11, "Hirshfeld_spin": 0.05}, {"part": "NMe3", "count": 1, "distances_Å": {"B–N": 1.615}, "Hirshfeld_charge_e": 0.39, "Hirshfeld_spin": 0.17}], "angles_degrees": {"H–B–H": [123], "H–B–N": [110]}, "zero_point_energy_eV": 3.93, "atoms_Å": "B 0.000 0.000 0.000; H -0.540 -0.957 -0.498; H -0.519 0.660 0.867; C -0.530 1.603 -1.891; N 0.590 0.966 -1.153; C 1.432 2.018 -0.539; C 1.408 0.171 -2.098; H -1.136 2.179 -1.180; H -1.153 0.815 -2.331; H -0.145 2.267 -2.683; H 2.246 1.534 0.014; H 1.838 2.685 -1.317; H 0.819 2.591 0.167; H 0.777 -0.612 -2.536; H 1.813 0.819 -2.892; H 2.222 -0.306 -1.539"}}, {"species": "BH2(NMe3)⁺", "spin": "singlet", "starts_relaxed": {"by the learned potential": 26, "by DFT": 2}, "in_ωB97X-D3(BJ)": {"parts": [{"part": "B", "count": 1, "Hirshfeld_charge_e": 0.29}, {"part": "H", "count": 2, "distances_Å": {"B–H": 1.187}, "Hirshfeld_charge_e": -0.02}, {"part": "NMe3", "count": 1, "distances_Å": {"B–N": 1.526}, "Hirshfeld_charge_e": 0.75}], "angles_degrees": {"H–B–H": [127], "H–B–N": [117]}, "zero_point_energy_eV": 3.977, "atoms_Å": "B 0.000 0.000 0.000; H -1.089 0.372 -0.291; H 0.309 -1.101 0.318; C 0.839 2.191 -0.911; N 1.098 1.058 0.037; C 2.462 0.482 -0.201; C 0.989 1.546 1.462; H 1.620 2.953 -0.779; H -0.148 2.619 -0.699; H 0.864 1.808 -1.939; H 3.211 1.277 -0.083; H 2.645 -0.321 0.523; H 2.505 0.080 -1.222; H 1.177 0.710 2.149; H 1.746 2.328 1.615; H -0.013 1.964 1.628"}}], "notes_on_the_results": {"doubts": ["The methods disagree on the spin of BH(NMe3): the triplet is lower in r²SCAN-D4, by up to 0.16 eV. The relaxed BH(NMe3) is taken as the singlet in every method.", "The singlet of BH2⁻ lies too close to its triplet to be sure of its spin."]}, "run_times": ["search over shapes, conformers and spins, with the learned potential OrbMol-v2, 2 runs (15 to 16 atoms): 42 to 78 s each on 4 vCPUs (AMD EPYC).", "ωB97X-D3(BJ) relaxations of a neutral species, with its vibrations, and its single points in four functionals and with spin–orbit coupling, and its ions at that structure, its Hartree–Fock orbitals and its dipole in small fields, in PySCF, 5 runs (1 to 16 atoms): 6 to 926 s each on 4 vCPUs (AMD EPYC).", "CCSD(T) in a quadruple-zeta basis, in PySCF, 8 runs (13 to 16 atoms): 136 to 727 s each on 8 vCPUs (AMD EPYC, Intel Xeon).", "search over the ions' shapes, conformers and spins, with the learned potential OrbMol-v2, 4 runs (3 to 16 atoms): 17 to 47 s each on 4 vCPUs (AMD EPYC, Intel Xeon).", "ωB97X-D3(BJ) relaxations of a cation, with its vibrations, and its single points in four functionals and with spin–orbit coupling, in PySCF, 5 runs (1 to 16 atoms): 4 to 534 s each on 4 vCPUs (AMD EPYC, Intel Xeon).", "ωB97X-D3(BJ) relaxations of an anion, in PySCF, 3 runs (13 to 16 atoms): 129 to 376 s each on 4 vCPUs (AMD EPYC).", "CCSD(T) in a quadruple-zeta basis, in PySCF, 6 runs (1 to 3 atoms): 4 to 11 s each on 4 vCPUs (AMD EPYC).", "ωB97X-D3(BJ) relaxations of an anion, with its vibrations, and its single points in four functionals and with spin–orbit coupling, in PySCF, 2 runs (1 to 3 atoms): 4 to 53 s each on 4 vCPUs (AMD EPYC)."]}